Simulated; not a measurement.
{"formula": "CsBr", "space_group": "Pm-3m", "property": "sound speeds, the Debye temperature, and rough estimates of the thermal conductivity", "method": {"name": "Christoffel's equation for sound, starting from the crystal as relaxed in SCAN", "program": "VASP 6.6.1", "run_in": "SCAN", "by_quantity": ["Debye temperature, longitudinal speed of sound, transverse speed of sound: SCAN, from the elastic constants"], "in_general": "The elastic constants, from strained cells in the ground state's own method, give the speeds and the Debye temperature. Cahill's model gives the conductivity of a glass, and Slack's formula a rough one for the crystal, with no scattering calculated and the anharmonicity guessed from Poisson's ratio. In our test on 51 measured crystals, with r²SCAN's elastic constants, Slack's was typically off by a factor of 2.6, either way. The ground state's own program gives the stresses. Our own scripts fit the elastic constants to them, and apply the published formulas."}, "structure": {"cell": {"a": 4.302}, "sites": [["Cs", "1a", 0, 0, 0], ["Br", "1b", 0.5, 0.5, 0.5]], "relaxed_in": "SCAN", "starting_structure": "a measured one from the Crystallography Open Database"}, "values": {"longitudinal_sound_speed_of_a_polycrystal_in_km/s": 2.57, "shear_sound_speed_of_a_polycrystal_in_km/s": 1.48, "Debye_mean_of_the_sound_speeds_in_km/s": 1.64, "highest_sound_speed_in_any_direction_in_km/s": 2.67, "lowest_sound_speed_in_any_direction_in_km/s": 1.4, "acoustic_impedance_of_a_polycrystal_in_MRayl": 11.4, "Debye_temperature_from_the_elastic_constants_in_K": 143, "least_lattice_thermal_conductivity_at_300_K_by_Cahill's_model_in_W/(m_K)": 0.26, "lattice_thermal_conductivity_at_300_K_by_Slack's_formula_in_W/(m_K)": 3.1}, "notes_on_the_results": {"notes": ["Sound, from the elastic constants by VASP's SCAN: in a polycrystal 2.57 km/s lengthwise and 1.48 in shear, from a bulk modulus of 16.3 GPa, a shear modulus of 9.7 GPa and a density of 4.44 g/cm³. Its acoustic impedance is 11.4 MRayl.", "The three waves' speeds in km/s are 2.67, 1.40 and 1.40 along a. Over all directions they range from 1.40 to 2.67.", "Debye temperature: 143 K, from a mean speed of 1.64 km/s, which is over the single crystal's directions and weights the slowest waves most.", "Cahill's model gives 0.26 W/(m K) at 300 K for the conductivity that its lattice would have as a glass, which is roughly the least that it could have.", "Slack's formula gives 3.1 W/(m K) at 300 K, for 2 atoms in the primitive cell and a Grüneisen parameter of 1.51, which is only guessed from Poisson's ratio, 0.25. No scattering of phonons was calculated."]}, "run_times": {"this_calculation": ["The learned potential PET-OMat, finite-difference Hessian to precondition DFT's relaxation, 2 runs (2 atoms): 1 s each on 4 vCPUs (AMD EPYC).", "VASP, SCAN relaxation in a fixed cell for the elastic constants, 2 runs (2 atoms, 256 k-points, 1 step): 59 to 61 s each on 4 vCPUs (AMD EPYC).", "Together these used 8.1 vCPU-minutes."]}}